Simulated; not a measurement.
{"formula": "Na3Pa2NpSe6", "space_group": "C2/m", "property": "orbital make-up of the electronic states", "method": {"name": "r²SCAN+rVV10, with Löwdin's projections of the states", "program": "our DFT code", "known_error": "In our tests on 61 crystals, our DFT code and VASP agreed within 0.05 eV on a centre and 1 point on a share nine times in ten, but another choice of orbitals often changes a share by 10 to 60% of itself, and typically moves a centre by 0.1 eV, or by 0.3 for an early metal's d and 0.7 for a metal's p."}, "notes": ["Our DFT code projects the states on free atoms' orbitals, made orthogonal by Löwdin's method, and our own script averages over energy, so counts and shares are approximate.", "A shell's centre is the mean energy of the middle 80% of its filled states, over all its element's atoms, and its marks are the means around their 10% and 90% points. Its count includes its share of the bonds, so a formally empty shell has one too.", "Energies are from the Fermi level, and states are counted down to −12 eV, or −17 for Pa 6d, Np 6d and Se 4p. A shell may have gaps between its marks, so its centre is a mean and needn't be a level. Weight in a distant band can pull a mark far out, and the centre too.", "In reality the 5f states of Pa and Np are much changed by spin–orbit coupling and by correlation, which are left out, so their figures are only a rough guide.", "Densities of states are of both spins, and are converged to about 5%, except beside narrow peaks and in dips. Those at the Fermi level are averaged over about 0.1 eV, so beside a steep edge they take in its tail.", "The rest of the states lies in shells that aren't named, such as most elements' outer s, or in no orbital, as between the atoms. Most metals' empty p shells aren't projected on, so their neighbours' counts and shares take in part of that weight.", "The d shells of Pa and Np are wide enough to take in part of the neighbours' states, so their weight in the filled states and at the Fermi level can be too high.", "These states are calculated without spin–orbit coupling, which would split Se 4p.", "The remaining notes are on the crystal's structure and ground state.", "Few compounds of Pa have been made, so a missing competing phase is likelier than usual.", "A partly filled 5f shell has several states in r²SCAN, and a calculation can end in one that is up to 0.1 eV per atom above the lowest, with another gap and another ranking of the magnetic orders.", "The ground state's moments on protactinium and neptunium are the spins alone, without the orbital moments that spin–orbit coupling brings. The real moments on protactinium and neptunium, and their order, may be quite different, or they may vanish.", "r²SCAN puts the filled 5f levels of protactinium and neptunium too high and the empty ones too low, which can close a gap, and then makes its magnetic order unreliable.", "r²SCAN+rVV10 can give a metal moments that are too large, or that the real one lacks, and can choose the wrong order."], "caution": "The crystal's structure or ground state is in some doubt; see the notes after the results.", "values": {"filled_shells": {"Pa 6d": {"electrons_per_atom": 2.5, "centre_eV": null, "lower_mark_eV": null, "upper_mark_eV": -0.6}, "Pa 5f": {"electrons_per_atom": 1.8, "centre_eV": -1.09, "lower_mark_eV": -3.6, "upper_mark_eV": -0.2}, "Np 6d": {"electrons_per_atom": 2.0, "centre_eV": null, "lower_mark_eV": null, "upper_mark_eV": -2.4}, "Np 5f": {"electrons_per_atom": 4.2, "centre_eV": -1.37, "lower_mark_eV": -2.6, "upper_mark_eV": -1.1}, "Se 4p": {"electrons_per_atom": 4.6, "centre_eV": -3.77, "lower_mark_eV": -5.0, "upper_mark_eV": -2.8}}, "states_at_the_fermi_level_per_eV_per_atom": 0.32, "mean_states_per_eV_per_atom_in_ranges_from_the_fermi_level": {"−1.5 to 0 eV": 0.45, "−0.3 to 0 eV": 0.25, "0 to 0.3 eV": 0.42, "0 to 1.5 eV": 1.3}, "shares_at_the_fermi_level_percent": {"Pa 5f": 56, "Np 6d": 16, "Pa 6d": 14, "Se 4p": 5, "Np 5f": 4, "the rest": 4}, "states_at_the_fermi_level_per_eV_per_atom_of_its_element": {"Pa 6d": 0.27, "Pa 5f": 1.08, "Np 6d": 0.62, "Np 5f": 0.17, "Se 4p": 0.034}}, "structure": {"cell": {"a": 18.498, "b": 4.089, "c": 8.517, "beta": 106.33}, "sites": [["Na", "2a", 0, 0, 0], ["Na", "4i", 0.3351, 0, 0.6564], ["Pa", "4i", 0.3242, 0, 0.1438], ["Np", "2c", 0, 0, 0.5], ["Se", "4i", 0.1654, 0, 0.6019], ["Se", "4i", 0.1628, 0, 0.0923], ["Se", "4i", 0.4911, 0, 0.2498]], "relaxed_in": "r²SCAN+rVV10", "starting_structure": "a calculated one from the Alexandria database"}, "ground_state": {"method": "r²SCAN+rVV10", "program": "our DFT code", "energy_above_hull_meV_per_atom": 20, "magnetic_order": "ferromagnetic", "kind_of_order_is_decided_in_this_method": false}, "notes_on_the_results": {"notes": ["Part of Pa 6d lies far down, among the s bands, which pull its lower mark down to −12.1 eV, and can pull its centre too, which comes out at −4.26 eV, so neither is given as a value.", "Part of Np 6d lies far down, among the s bands, which pull its lower mark down to −13.6 eV, and can pull its centre too, which comes out at −5.02 eV, so neither is given as a value.", "Within 1.5 eV of the Fermi level the density of states, per eV and atom and averaged over about 0.1 eV, is highest (2.93) at the upper end of that range. Within 1.5 eV of the Fermi level it is lowest (0.16) at −1.00 eV.", "The remaining notes are on the crystal's structure and ground state.", "The magnetic order is undecided, since the lowest states are too close to rank with confidence."]}, "run_times": {"this_property": ["Our DFT code, r²SCAN+rVV10 single point with density of states (12 atoms, 405 k-points, 2,312-point k-mesh for the density of states, spin-polarised): 8.0 min on 16 vCPUs (Intel Xeon)."]}}